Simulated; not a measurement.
{"formula": "MgInGaF6", "space_group": "P312", "property": "surface energy and band edges", "of": {"face": "(1 1 -2 0)", "termination": "F, with F at 0.10 Å and F at 0.40 Å beneath it as cut"}, "method": {"name": "r²SCAN on a slab, with HSE06 for the band edges that are marked so", "program": "dft", "known_error": "In our tests on ten faces, ionisation energies were on average 0.4 eV off in HSE06 and 0.8 in r²SCAN, and up to 1.1 and 1.7 too low (MgO), and seven faces' affinities 0.3 and 0.4 eV off on average, and up to 0.9 and 1.2; the surface energy is untested."}, "notes": ["The cut breaks 3.7 Ga–F (1.90 Å), 3.7 In–F (2.76 Å) and 3.7 Mg–F (1.99 Å) bonds per nm², for the two new faces together.", "The slab is bare and stoichiometric. A learned potential (PET-OMat) chose its cut and starting positions, from which r²SCAN relaxed it, with its middle held. A reconstruction may have been missed.", "The remaining notes are on the crystal's structure and ground state.", "The gap of a halide in r²SCAN is typically 25 to 35% too narrow, by our tests."], "values": {"surface_energy_J_per_m2": 0.46, "ionisation_energy_eV": 6.58, "electron_affinity_eV": 2.44, "ionisation_energy_hse06_eV": 6.98, "electron_affinity_hse06_eV": 2.14, "gap_at_face_eV": 4.14, "tensile_surface_stress_averaged_over_directions_N_per_m": 0.2, "outer_atoms_move_out_from_slab_middle_A": {"F": 0.0}}, "structure": {"cell": {"a": 5.213, "c": 5.99}, "sites": [["Mg", "1a", 0, 0, 0], ["In", "1d", "1/3", "2/3", 0.5], ["Ga", "1e", "2/3", "1/3", 0], ["F", "6l", 0.3464, 0.0515, 0.823]], "relaxed_in": "r²SCAN", "starting_structure": "a calculated one from the Alexandria database", "slab": {"atoms": 54, "thickness_A": 15.6, "surface_cell": {"a": 5.99, "b": 9.03, "gamma": 90.0}}}, "ground_state": {"method": "r²SCAN", "program": "dft", "energy_above_hull_meV_per_atom": 34, "magnetic_order": "none"}, "run_times": {"this_property": ["The learned potential PET-OMat, first guess at the structure, which DFT may not use (9 atoms): 11 s on 4 vCPUs (AMD EPYC).", "The learned potential PET-OMat, screening and relaxations of candidate slabs, 4 runs (at most 128 atoms): from 80 s (1 face) to 5.4 min (13 faces) on 16 vCPUs, summing to 11 min.", "r²SCAN relaxation in a fixed cell, 7 runs (cell with vacuum): from 21 s (36 atoms, 6 k-points, 6 steps) to 74 s (108 atoms, 4 k-points, 7 steps) on 16 vCPUs (AMD EPYC), summing to 5.1 min.", "r²SCAN single point, 10 runs (cell with vacuum): from 7 s (72 atoms, 2 k-points) to 2.0 min (144 atoms, 4 k-points) on 16 vCPUs, summing to 5.4 min.", "r²SCAN single point, 5 runs: from 11 s (9 atoms, 120 k-points) to 31 s (36 atoms, 6 k-points, cell with vacuum) on 4 vCPUs (AMD EPYC), summing to 95 s.", "r²SCAN single point with band energies, 3 runs (cell with vacuum): from 49 s (54 atoms, 12 k-points, bands at 18 k-points) to 2.2 min (108 atoms, 6 k-points, bands at 12 k-points) on 16 vCPUs (AMD EPYC), summing to 4.1 min.", "r²SCAN single point with band energies (9 atoms, 4×4×4 k-mesh, bands at 1 k-point): 6 s on 4 vCPUs (AMD EPYC).", "HSE06 single point with band energies (9 atoms, 4×4×4 k-mesh, bands at 1 k-point): 16 s on 16 vCPUs (AMD EPYC).", "HSE06 single point, 3 runs (cell with vacuum): from 69 s (36 atoms, 6 k-points) to 85 s (54 atoms, 6 k-points) on 16 vCPUs (AMD EPYC), summing to 3.8 min.", "Together these used 7.9 vCPU-hours.", "These runs were for 5 cuts of its faces together."]}}